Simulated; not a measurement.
{"formula": "LaVO4", "space_group": "I4_1/amd", "property": "Seebeck coefficient against doping and temperature", "of": {"carriers": "electrons"}, "method": {"name": "Boltzmann equation at a constant relaxation time, on r²SCAN's bands with spin–orbit coupling", "program": "The DFT code and BoltzTraP2 26.3.1", "known_error": "In our only tests with gaps over 1 eV in r²SCAN, on three oxides and TiCoSb, whose gaps reach 2.2 eV, it fell short of all 14 measured coefficients, typically by a third."}, "notes": ["BoltzTraP2 interpolated the bands from 111 k-points that symmetry leaves distinct, and misses further points near the edges by about 2 meV.", "Each mass is that of one parabolic band with as many electrons and the same conductivity or Seebeck coefficient.", "The values without an axis are for grains of all orientations side by side.", "While one sign of carrier conducts, the coefficient depends on how the relaxation time changes with energy, and not on its length. The second set of values has scattering in proportion to the density of states, which in doped crystals missed measurements by more, nearly always falling short, and sometimes had the wrong sign.", "The highest power factor is sought among the dopings of 10¹⁷ to 10²¹ per cm³ that give the coefficient the carriers' own sign, and leave the Fermi level within 0.5 eV of the gap.", "Doping only moves the Fermi level in the static crystal's bands, which is crude at 10²¹ per cm³. Phonon drag and polarons are left out, and whether the crystal can be so doped or so heated isn't calculated.", "The remaining notes are on the crystal's structure and ground state.", "In our tests on thirteen oxides of pentavalent V, the gap in r²SCAN was from 13% narrower than the measured one to 30% wider, and more often wider."], "values": {"net_doping_per_cm3": [1e+18, 1e+19, 1e+20, 1e+21], "seebeck_coefficient_microvolt_per_K": {"300 K": [-523, -326, -146, -40], "600 K": [-615, -417, -226, -77], "900 K": [-669, -471, -276, -107]}, "seebeck_coefficient_with_scattering_by_density_of_states_microvolt_per_K": {"300 K": [-469, -275, -105, -14], "600 K": [-560, -362, -174, -33], "900 K": [-610, -412, -219, -53]}, "seebeck_coefficient_by_axis_microvolt_per_K": {"a": {"300 K": [-523, -327, -147, -40], "600 K": [-616, -418, -227, -79], "900 K": [-670, -472, -278, -109]}, "c": {"300 K": [-522, -326, -145, -38], "600 K": [-613, -415, -224, -74], "900 K": [-666, -468, -274, -104]}}, "conductivity_over_relaxation_time_1e18_per_ohm_m_s": {"300 K": [0.022, 0.22, 2.1, 17], "600 K": [0.02, 0.2, 2.0, 16], "900 K": [0.018, 0.18, 1.8, 15]}, "conductivity_over_relaxation_time_by_axis_1e18_per_ohm_m_s": {"a": {"300 K": [0.02, 0.2, 2.0, 16], "600 K": [0.019, 0.19, 1.8, 16], "900 K": [0.017, 0.17, 1.7, 14]}, "c": {"300 K": [0.024, 0.24, 2.4, 19], "600 K": [0.023, 0.22, 2.2, 18], "900 K": [0.02, 0.2, 2.0, 16]}}, "fermi_level_above_the_conduction_band_bottom_eV": {"300 K": [-0.09, -0.03, 0.05, 0.25], "600 K": [-0.24, -0.12, 0.01, 0.24], "900 K": [-0.42, -0.23, -0.05, 0.22]}, "conductivity_mass_in_electron_masses": {"300 K": [1.3, 1.3, 1.3, 1.7], "600 K": [1.4, 1.4, 1.4, 1.7], "900 K": [1.5, 1.5, 1.6, 1.9]}, "seebeck_mass_in_electron_masses": {"300 K": [1.3, 1.3, 1.3, 1.3], "600 K": [1.3, 1.3, 1.3, 1.3], "900 K": [1.3, 1.3, 1.3, 1.3]}, "highest_power_factor_over_relaxation_time_1e10_W_per_m_K2_s": {"300 K": 4.5, "600 K": 12, "900 K": 19}, "doping_at_that_power_factor_per_cm3": {"300 K": 1e+20, "600 K": 3e+20, "900 K": 5e+20}, "seebeck_coefficient_at_that_power_factor_microvolt_per_K": {"300 K": -136, "600 K": -141, "900 K": -155}, "gap_of_these_bands_eV": 3.45}, "structure": {"origin_choice": 2, "cell": {"a": 7.468, "c": 6.542}, "sites": [["La", "4a", 0, 0.75, 0.125], ["V", "4b", 0, 0.25, 0.375], ["O", "16h", 0, 0.0731, 0.2087]], "relaxed_in": "r²SCAN", "starting_structure": "a calculated one from the Materials Project"}, "ground_state": {"method": "r²SCAN", "program": "dft", "energy_above_hull_meV_per_atom": 0, "magnetic_order": "none"}, "notes_on_the_results": {"notes": ["The bands have a gap of 3.45 eV, against a gap of 3.45 eV without spin–orbit coupling. r²SCAN puts empty f bands too low and filled ones too high, so these results would be unreliable if the narrow f bands of La lay near a band edge, which this calculation doesn't tell.", "Within 0.3 eV of their bottom, the conduction bands have minima at Γ (one valley)."]}, "run_times": {"this_property": ["r²SCAN+SOC single point with band energies, 3 runs (12 atoms, 45 k-points): from 18 s (bands at 16 k-points) to 34 s (bands at 101 k-points) on 16 vCPUs, summing to 76 s.", "BoltzTraP2, band interpolation and Boltzmann transport (12 atoms, 13 bands, 111 irreducible k-points): 6 s on 4 vCPUs (Intel Xeon).", "BoltzTraP2, band interpolation and search for valleys (12 atoms, 13 bands, 111 irreducible k-points): 2 s on 4 vCPUs (Intel Xeon).", "Together these used 21 vCPU-minutes."]}}